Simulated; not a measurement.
{"formula": "Co3Sn2", "space_group": "Pnma", "property": "relaxed structure and formation energy", "method": {"name": "r²SCAN", "program": "dft", "known_error": "On magnetic metals in our tests, it missed measured formation enthalpies by 0.08 eV per atom and volumes by 2% on average."}, "notes": ["A learned potential took the relaxation's first steps, and DFT finished it. No distortion of lower symmetry was looked for, except any that an order of spins or orbitals brings, so the crystal may be unstable against one.", "The values with spin–orbit coupling rest on a further run, with no atom moved and the spins started along c. All the others leave it out.", "The hull is built from a list of measured and predicted phases of these elements, in the same method. Most of those were relaxed by a learned potential and then loosely by DFT, which in a few left the potential's cell as it was.", "In our tests the cohesive energies of 22 transition metals missed by 0.4 eV per atom on average, and a compound carries its elements' errors in proportion.", "The states at the Fermi level are averaged over about 0.1 eV.", "A label such as Co1 counts that element's sites, in the structure's order.", "The formation energy is relative to ferromagnetic fcc Co (lower in r²SCAN than its usual form) and grey Sn.", "r²SCAN puts the magnetic metals Cr, Fe and Co too low in energy beside many of their compounds, so one that has been made can seem unstable, most of all where that element is among its competing phases. In our tests, the formation energies of CoSb, Co₂P, Zr₂Co, HfCo₂, FeGe, FeSi and Cr₃Si lay about 0.1 to 0.2 eV per atom above measured ones, but those of Pt's alloys with Cr or Fe (CrPt₃, FePt, FePt₃ and Fe₃Pt) lay about as far below. r²SCAN puts grey tin, the reference for Sn, about 0.1 eV per atom too far below white tin, the metal (against the real difference in Mehl et al., arXiv:2010.07168). So a metal's formation energy can be about 0.1 eV too high for each Sn atom, as our fit to measured intermetallics also finds, with a wide scatter. That changes its energy above the hull only where elemental Sn is a competing phase.", "r²SCAN can give a metal moments that are too large, or that the real one lacks, and can choose the wrong order."], "caution": "Some of these results are doubtful; see the notes after them.", "values": {"formation_energy_eV_per_atom": 0.096, "energy_above_hull_meV_per_atom": 96, "cohesive_energy_eV_per_atom": 4.04, "band_gap_eV": 0.0, "states_at_fermi_level_per_eV_per_atom": 0.63, "unenhanced_sommerfeld_coefficient_mJ_per_K2_per_mol_of_atoms": 1.49, "density_g_per_cm3": 8.98, "volume_Å3_per_atom": 15.31, "magnetic_order": "ferromagnetic", "kind_of_order_is_decided_in_this_method": false, "net_moment_μB_per_formula_unit": 4.18, "formation_energy_with_spin_orbit_eV_per_atom": 0.098, "band_gap_with_spin_orbit_eV": 0.0, "states_at_fermi_level_with_spin_orbit_per_eV_per_atom": 0.61, "dimensions_of_bonding": 3, "is_polar": false, "nearest_neighbours_Å": {"Co–Co": 2.46, "Co–Sn": 2.56}, "neighbours": {"Co1": "6 Co (2 at 2.55, 2 at 2.61 and 2 at 2.82 Å) and 5 Sn at 2.56 to 2.66 Å", "Co2": "5 Co at 2.46 to 2.82 Å and 6 Sn at 2.62 to 2.91 Å", "Sn1": "9 Co at 2.58 to 2.72 Å", "Sn2": "8 Co at 2.56 to 2.91 Å and 2 Sn at 3.13 Å"}, "lowest_mixture_of_other_formulas": [{"formula": "Co", "share_of_atoms": 0.6}, {"formula": "Sn", "share_of_atoms": 0.4}], "energy_above_that_mixture_meV_per_atom": 96}, "measured": ["Measured on Co3Sn2 (NiAs type, P63/mmc): formation enthalpy -56.4 kJ/mol (298 K).", "Measured on Co3Sn2 (NiAs type, P63/mmc): formation enthalpy -56.4 kJ/mol, or -0.117 eV/atom (298 K)."], "structure": {"cell": {"a": 7.164, "b": 5.124, "c": 8.342}, "sites": [["Co", "4c", 0.0877, 0.25, 0.1212], ["Co", "8d", 0.2237, 0.5099, 0.8788], ["Sn", "4c", 0.3944, 0.25, 0.651], ["Sn", "4c", 0.4434, 0.25, 0.0968]], "relaxed_in": "r²SCAN", "before_relaxation": {"source": "a calculated one from the Materials Project", "space_group": "Pnma", "cell": {"a": 7.01, "b": 5.247, "c": 8.174}, "sites": [["Co", "4c", 0.0835, 0.25, 0.1258], ["Co", "8d", 0.234, 0.5088, 0.8774], ["Sn", "4c", 0.3991, 0.25, 0.6478], ["Sn", "4c", 0.4385, 0.25, 0.0922]]}}, "notes_on_the_results": {"notes": ["Another structure of this formula, one built by analogy with a form of Fe₃Sn₂, in space group R-3m, lies 16 meV per atom above the crystal.", "The relaxed crystal is itself among the listed phases, one from the Materials Project, and the Materials Project or the COD lists a sample in its space group.", "The magnetic order is undecided, since the lowest states are too close to rank with confidence."]}, "run_times": {"relaxation_and_ground_state": ["r²SCAN single point, 2 runs (20 atoms): 18 s (144 k-points, light settings) and 74 s (36 k-points, spin-polarised) on 4 vCPUs (AMD EPYC).", "r²SCAN single point, 14 runs (spin-polarised): from 27 s (20 atoms, 144 k-points, light settings) to 8.0 min (40 atoms, 150 k-points) on 16 vCPUs (AMD EPYC), summing to 23 min.", "r²SCAN relaxation, with its SCF unconverged, 2 runs (20 atoms, 144 k-points, spin-polarised): 3.0 min (1 step) and 5.0 min (2 steps) on 16 vCPUs (AMD EPYC).", "r²SCAN relaxation, 3 runs (spin-polarised): from 7.2 min (20 atoms, 144 k-points, 8 steps) to 25 min (20 atoms, 144 k-points, 11 steps) on 16 vCPUs (AMD EPYC), summing to 44 min.", "r²SCAN relaxation (20 atoms, 144 k-points, spin-polarised, 2 steps): 6.2 min on 32 vCPUs (AMD EPYC).", "r²SCAN single point with band energies (20 atoms, 280 k-points, bands at 148 k-points, spin-polarised): 3.5 min on 16 vCPUs (Intel Xeon).", "r²SCAN single point with density of states (20 atoms, 64 k-points, 512-point k-mesh for the density of states, spin-polarised): 49 s on 16 vCPUs (AMD EPYC).", "r²SCAN+SOC single point with density of states (20 atoms, 64 k-points, 512-point k-mesh for the density of states): 9.0 min on 16 vCPUs (AMD EPYC).", "Together these used 27 vCPU-hours."]}}